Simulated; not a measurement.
{"formula": "Mg3VO4", "space_group": "Cmmm", "property": "band gap and magnetic moments under pressure", "method": {"name": "r²SCAN+U (U = 1 eV on V), from cells of slightly less and more volume with the shape and atoms relaxed, at 0 K", "program": "dft", "known_error": "In our tests of r²SCAN on nine mostly stiff crystals without moments, the gap's dE/d ln V was on average 1.0 eV from the measured one and its dE/dP 7 meV per GPa, though a soft crystal's error per GPa can be many times that, and those tests say nothing of a magnet's slopes."}, "notes": ["The remaining notes are on the crystal's structure and ground state.", "In our tests on oxides, the gap in r²SCAN with a U missed measured ones by 0.5 eV on average, and was about as often too wide as too narrow.", "r²SCAN+U can choose the wrong magnetic order, or give one to a crystal that really has none."], "caution": "The crystal's structure or ground state is in some doubt; see the notes after the results.", "structure": {"cell": {"a": 6.017, "b": 8.494, "c": 2.976}, "sites": [["Mg", "2a", 0, 0, 0], ["Mg", "4f", 0.25, 0.25, 0.5], ["V", "2b", 0.5, 0, 0], ["O", "4h", 0.2414, 0, 0.5], ["O", "4i", 0, 0.2467, 0]], "relaxed_in": "r²SCAN+U (U = 1 eV on V)", "starting_structure": "a calculated one from the Open Quantum Materials Database"}, "values": {"gap_slope_with_pressure_meV_per_GPa": 37.9, "gap_slope_with_log_volume_eV": -6.5, "least_direct_gap_slope_with_log_volume_eV": -6.64, "log_moment_slope_with_log_volume": 0.17, "hydrostatic_bulk_modulus_GPa": 171}, "ground_state": {"method": "r²SCAN+U", "program": "dft", "energy_above_hull_meV_per_atom": 6, "band_gap_eV": 2.5, "magnetic_order": "antiferromagnetic"}, "notes_on_the_results": {"notes": ["With 2% less and more volume (steps of 0.02 in ln V), and the shape and atoms relaxed, in the same magnetic order, the pressure changes by +3.57 and −3.29 GPa, which is a bulk modulus of 171 GPa. Each 1% of volume changes a by 0.31%, b by 0.34% and c by 0.35%.", "The r²SCAN+U gap changes by +132 meV when squeezed and by −128 meV when stretched, so dE/d ln V is −6.50 eV and dE/dP is 37.9 meV per GPa.", "The least direct gap changes by +135 meV when squeezed and by −131 meV when stretched, so its dE/d ln V is −6.64 eV and its dE/dP is 38.7 meV per GPa.", "The integral of the spin density's size, which is 0.37 μB per atom, changes by −0.34% when squeezed and by +0.33% when stretched, so d ln m/d ln V is 0.17.", "The remaining notes are on the crystal's structure and ground state.", "The lowest calculated mixture of competing phases rests on the fitted energy of V, with which that metal's compounds are usually off by 0.1 eV for each of its atoms, and seldom by over 0.3. Alloys and other metal-rich compounds of V are left out in r²SCAN+U, and one of them might lower the mixture."]}, "run_times": {"this_property": ["r²SCAN+U relaxation in a fixed cell, 6 runs (16 atoms, 288 k-points, spin-polarised): from 20 s (1 step) to 36 s (5 steps) on 16 vCPUs (AMD EPYC), summing to 2.5 min.", "r²SCAN+U single point with band energies, 3 runs (16 atoms, 288 k-points, bands at 33 k-points, spin-polarised): 12 to 25 s each on 16 vCPUs, summing to 59 s.", "Together these used 55 vCPU-minutes."]}}